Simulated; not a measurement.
{"formula": "Ca3NbO6", "space_group": "P2_1/c", "property": "surface energy and work function", "of": {"face": "(1 0 -2)", "termination": "half a plane of Ca, with O at 0.65 Å beneath it as cut"}, "method": {"name": "r²SCAN on a slab", "program": "dft", "known_error": "In our r²SCAN tests on four faces of Fe and Ni, work functions were 0.25 to 1.0 eV too low, and Fe's mean surface energy matched measurement; other magnets' are untested."}, "notes": ["The slab was started in the crystal's magnetic order, and no other was tried at the face.", "The surface stress is rough: in our test on one face of a metal, it went from 0.8 to 1.9 N/m with the mesh and the thickness.", "The cut leaves half of one plane on each side, and a face that ends in a whole plane can have very different values.", "The cut breaks 24.1 Ca–O (2.27 to 2.79 Å) bonds per nm², for the two new faces together.", "The slab is bare and stoichiometric. A learned potential (PET-OMat) chose its cut and starting positions, from which r²SCAN relaxed it, with its middle held. A reconstruction may have been missed, and no other thickness was tried.", "The remaining notes are on the crystal's structure and ground state.", "r²SCAN can give a metal moments that are too large, or that the real one lacks, and can choose the wrong order."], "caution": "Some of these results are doubtful; see the notes after them.", "structure": {"cell": {"a": 5.61, "b": 5.891, "c": 9.712, "beta": 124.28}, "sites": [["Ca", "2a", 0, 0, 0], ["Ca", "4e", 0.2161, 0.0605, 0.7385], ["Nb", "2d", 0.5, 0, 0.5], ["O", "4e", 0.1607, 0.1816, 0.4445], ["O", "4e", 0.2451, 0.7241, 0.4197], ["O", "4e", 0.4016, 0.0616, 0.2724]], "relaxed_in": "r²SCAN", "starting_structure": "a calculated one from the Materials Project", "slab": {"atoms": 60, "thickness_A": 13.7, "surface_cell": {"a": 5.89, "b": 9.87, "gamma": 90.0}}}, "values": {"surface_energy_J_per_m2": 0.63, "work_function_eV": 4.32, "tensile_surface_stress_averaged_over_directions_N_per_m": 1.4, "outer_atoms_move_out_from_slab_middle_A": {"Ca": -0.36}}, "ground_state": {"method": "r²SCAN", "program": "dft", "energy_above_hull_meV_per_atom": 104, "magnetic_order": "ferromagnetic", "kind_of_order_is_decided_in_this_method": false}, "notes_on_the_results": {"notes": ["Relaxing forms new O–O bonds of 1.49 Å.", "It moves O atoms by up to 1.3 Å, so the values are of a face that has rearranged, and may no longer end as it was cut.", "Another cut of this face gives 0.61 J/m², as the mean of its two sides.", "The remaining notes are on the crystal's structure and ground state.", "The magnetic order is undecided, since the lowest states are too close to rank with confidence.", "The crystal's carriers and moments are those of holes in its anions' p bands. A functional without exact exchange spreads such holes too far, and so can a hybrid on the same symmetric structure. A real crystal would probably trap them, on single anions or in bonds between two, and not be a magnetic metal."]}, "run_times": {"this_property": ["The learned potential PET-OMat, first guess at the structure, which DFT may not use (20 atoms): 10 s on 4 vCPUs (AMD EPYC).", "The learned potential PET-OMat, screening and relaxations of candidate slabs, 4 runs (at most 96 atoms): from 86 s (1 face) to 11 min (14 faces) on 16 vCPUs, summing to 19 min.", "r²SCAN relaxation in a fixed cell, 5 runs (spin-polarised, cell with vacuum): from 89 s (40 atoms, 35 k-points, 6 steps) to 20 min (80 atoms, 28 k-points, 21 steps) on 16 vCPUs (AMD EPYC), summing to 30 min.", "r²SCAN single point, 8 runs: from 22 s (20 atoms, 770 k-points) to 15 min (80 atoms, 50 k-points, spin-polarised, cell with vacuum) on 16 vCPUs (AMD EPYC), summing to 30 min.", "r²SCAN single point with band energies (40 atoms, 70 k-points, bands at 29 k-points, cell with vacuum): 3.0 min on 16 vCPUs (AMD EPYC).", "Together these used 22 vCPU-hours.", "These runs were for 4 cuts of its faces together."]}}